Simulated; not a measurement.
{"formula": "AuAsOS", "space_group": "P2_1", "property": "orbital make-up of the electronic states", "method": {"name": "r²SCAN, with Löwdin's projections of the states", "program": "our DFT code", "known_error": "In our tests on 61 crystals, our DFT code and VASP agreed within 0.05 eV on a centre and 1 point on a share nine times in ten, but another choice of orbitals often changes a share by 10 to 60% of itself, and typically moves a centre by 0.1 eV, or by 0.3 for an early metal's d and 0.7 for a metal's p."}, "notes": ["Our DFT code projects the states on free atoms' orbitals, made orthogonal by Löwdin's method, and our own script averages over energy, so counts and shares are approximate.", "A shell's centre is the mean energy of the middle 80% of its filled states, over all its element's atoms, and its marks are the means around their 10% and 90% points. Its count includes its share of the bonds, so a formally empty shell has one too.", "What a shell has below the lowest energy that is counted, as in the 2s bands of N, O and F, is left out, so its count can be short.", "Energies are from the valence-band top, and states are counted down to −12 eV, or −17 for As 4s. A shell may have gaps between its marks, so its centre is a mean and needn't be a level. Weight in a distant band can pull a mark far out, and the centre too.", "The shares of the highest filled and the lowest empty state are means over any states that are degenerate with them. Those within 0.3 eV can differ, since a flatter band nearby can outweigh that state.", "The rest of the states lies in shells that aren't named, such as most elements' outer s, or in no orbital, as between the atoms. Most metals' empty p shells aren't projected on, so their neighbours' counts and shares take in part of that weight.", "These states are calculated without spin–orbit coupling, which would split Au 5d.", "The remaining notes are on the crystal's structure and ground state.", "In our tests on compounds of Rh, Ir, Pd, Pt or Au with oxygen or a halogen, the gap in r²SCAN was typically 30 to 50% narrower than HSE06's, which may itself be too wide.", "With spin–orbit coupling a gap in r²SCAN is usually too narrow, so it needn't be nearer the real one than the gap without."], "caution": "The crystal's structure or ground state is in some doubt; see the notes after the results.", "values": {"filled_shells": {"Au 5d": {"electrons_per_atom": 9.6, "centre_eV": -2.87, "lower_mark_eV": -4.8, "upper_mark_eV": -1.4}, "As 4s": {"electrons_per_atom": 1.5, "centre_eV": -8.54, "lower_mark_eV": -13.5, "upper_mark_eV": -1.5}, "As 4p": {"electrons_per_atom": 1.9, "centre_eV": -4.25, "lower_mark_eV": -7.2, "upper_mark_eV": -1.0}, "O 2p": {"electrons_per_atom": 4.8, "centre_eV": -4.11, "lower_mark_eV": -8.1, "upper_mark_eV": -1.9}, "S 3p": {"electrons_per_atom": 4.5, "centre_eV": -3.3, "lower_mark_eV": -6.4, "upper_mark_eV": -0.7}}, "shares_within_0.3_eV_of_the_valence_band_top_percent": {"Au 5d": 37, "S 3p": 28, "O 2p": 5, "As 4p": 4, "As 4s": 4, "the rest": 22}, "shares_within_0.3_eV_of_the_conduction_band_bottom_percent": {"As 4p": 35, "S 3p": 20, "O 2p": 4, "Au 5d": 4, "As 4s": 2, "the rest": 36}, "shares_of_the_highest_filled_state_percent": {"Au 5d": 43, "S 3p": 31, "As 4p": 1, "O 2p": 1, "the rest": 25}, "shares_of_the_lowest_empty_state_percent": {"As 4p": 39, "S 3p": 16, "Au 5d": 4, "O 2p": 3, "As 4s": 2, "the rest": 36}}, "structure": {"cell": {"a": 6.607, "b": 4.559, "c": 12.325, "beta": 98.16}, "sites": [["Au", "2a", 0.0544, 0, 0.1866], ["Au", "2a", 0.3406, 0.2102, -0.0003], ["As", "2a", 0.0335, 0.7502, 0.5926], ["As", "2a", 0.452, 0.3899, 0.7046], ["O", "2a", 0.0804, -0.077, 0.466], ["O", "2a", 0.2971, 0.6286, 0.6151], ["S", "2a", 0.2229, 0.2003, 0.8141], ["S", "2a", 0.3598, 0.2465, 0.1874]], "relaxed_in": "r²SCAN", "starting_structure": "a calculated one from the Open Quantum Materials Database"}, "ground_state": {"method": "r²SCAN", "program": "our DFT code", "energy_above_hull_meV_per_atom": 65, "magnetic_order": "none"}, "notes_on_the_results": {"notes": ["The remaining notes are on the crystal's structure and ground state.", "The crystal's relaxation moved far from the starting structure."]}, "run_times": {"this_property": ["Our DFT code, r²SCAN single point with density of states (16 atoms, 72 k-points, 540-point k-mesh for the density of states): 74 s on 16 vCPUs (AMD EPYC)."]}}